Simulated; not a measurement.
{"formula": "Ba5Al4Bi5", "space_group": "P4nc", "property": "electric field gradients and quadrupole couplings", "method": {"name": "r²SCAN+rVV10", "program": "dft", "known_error": "In our tests on 74 crystals, 83 quadrupole couplings of various elements lay typically 10% from the measured ones, and within 25% four times in five, though small ones can be far off."}, "notes": ["The gradients are for atoms at rest. Vzz is the tensor's principal value of largest size. A coupling is the size of eQVzz/h, for the isotope's tabulated quadrupole moment Q (Stone, IAEA, INDC(NDS)-0833, 2021, and for Bi arXiv:2503.19488). A site's number counts its element's sites in the structure's order. The gradients are calculated with harder PAW data than usual, which can change the gradients at elements other than Bi by about a tenth.", "Spin–orbit coupling is left out, which can move the gradients at and beside Bi. In our tests it moved some heavy elements' by next to nothing, and Bi's in Bi₂Se₃ by over half."], "caution": "Some of these results are doubtful; see the notes after them.", "values": {"sites": {"Ba1": {"Vzz_1e21_V_per_m2": 1.09, "asymmetry": 0.0, "isotope": "137Ba", "quadrupole_coupling_size_MHz": 6.21, "highest_NQR_line_MHz": 3.11}, "Ba2": {"Vzz_1e21_V_per_m2": -4.75, "asymmetry": 0.52, "isotope": "137Ba", "quadrupole_coupling_size_MHz": 27.1, "highest_NQR_line_MHz": 14.1}, "Al": {"Vzz_1e21_V_per_m2": 3.17, "asymmetry": 0.09, "isotope": "27Al", "quadrupole_coupling_size_MHz": 11.2, "highest_NQR_line_MHz": 3.36}, "Bi1": {"Vzz_1e21_V_per_m2": 28.1, "asymmetry": 0.0, "Vzz_axis": "along c", "isotope": "209Bi", "quadrupole_coupling_size_MHz": 287, "highest_NQR_line_MHz": 47.8}, "Bi2": {"Vzz_1e21_V_per_m2": 33.1, "asymmetry": 0.82, "Vzz_axis": "at 24° to its shortest bond (to Al)", "isotope": "209Bi", "quadrupole_coupling_size_MHz": 338, "highest_NQR_line_MHz": 53.2}}}, "structure": {"cell": {"a": 10.321, "c": 9.071}, "sites": [["Ba", "2a", 0, 0, 0], ["Ba", "8c", 0.1162, 0.3223, 0.3327], ["Al", "8c", 0.0704, 0.8335, 0.6543], ["Bi", "2a", 0, 0, 0.399], ["Bi", "8c", 0.1195, 0.6841, 0.0418]], "relaxed_in": "r²SCAN+rVV10", "starting_structure": "a guess, made by putting other elements into another crystal's structure, and relaxing or resizing it with learned potentials"}, "ground_state": {"method": "r²SCAN+rVV10", "program": "dft", "energy_above_hull_meV_per_atom": 56, "magnetic_order": "none"}, "notes_on_the_results": {"notes": ["By Löwdin's projections, Bi1's p orbital along the axis of Vzz holds 1.09 electrons, and the two across it 1.20 each on average; Bi2's p orbital along the axis of Vzz holds 1.10 electrons, and the two across it 1.29 each on average. These counts move charge from anions to cations, so they compare only between sites with like neighbours, and to about 0.03 electron. In our tests an imbalance of under 0.2 electron followed the gradient poorly.", "At Ba1, Ba2 and Al, a coarser mesh of k-points may change the gradient by up to a quarter, or by 0.04 × 10²¹ V/m² where it is small.", "Where the asymmetry is near 1, Vzz's sign and axis say little.", "The remaining notes are on the crystal's structure and ground state.", "The ground state's Fermi level lies about 0.1 eV below a gap of about 0.3 eV, with 2 holes between them for every 28 atoms.", "Spin–orbit coupling takes the ground state's density of states at the Fermi level from 0.55 to 0.43 per eV per atom."]}, "run_times": {"this_property": ["r²SCAN+rVV10 single point with electric field gradients, 2 runs (28 atoms, 800 eV cutoff): 2.4 min (108 k-points) and 2.5 min (54 k-points) on 16 vCPUs (Intel Xeon).", "r²SCAN+rVV10 single point (28 atoms, 96 k-points): 1.8 min on 16 vCPUs (Intel Xeon).", "Together these used 1.8 vCPU-hours."]}}